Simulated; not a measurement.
{"material": "amorphous Si₉Ge₇Te₆₂Se₂₂", "nominal_atomic_percent": {"Ge": 7.0, "Se": 22.0, "Si": 9.0, "Te": 62.0}, "how_its_cells_were_made": "A learned potential (a NEP) cooled 6 melts of about 100 atoms (starting temperature 1200 K) at 0.7 K/ps, under 0.3 GPa, and another, PET-MAD, annealed them. VASP, in r²SCAN+rVV10 without spin, then relaxed each glass's atoms and volume at 0 K. The melts were cooled under a load, which was chosen to bring six trial glasses near their measured densities. So fast a quench leaves more disorder than a real glass has, and the composition may really crystallise or unmix.", "cell": "Number 6 of 6. One cell's values scatter about the glass's.", "atoms_in_the_cell": {"Ge": 7, "Se": 22, "Si": 9, "Te": 62}, "structure": {"method": "A learned potential's quench, last relaxed in r²SCAN+rVV10 by our DFT code.", "cubic_cell_side_angstrom": 15.063, "positions_angstrom": {"Ge": [[1.36, 12.04, 8.32], [13.18, 12.27, 6.71], [14.85, 3.7, 10.77], [3.21, 13.59, 2.6], [2.78, 5.92, 0.3], [4.25, 12.88, 5.49], [3.82, 5.04, 3.59]], "Se": [[11.82, 12.83, 0.55], [6.6, 9.91, 3.58], [1.99, 10.13, 1.11], [13.72, 9.83, 14.39], [0.15, 13.29, 14.98], [3.8, 13.1, 0.27], [8.25, 10.75, 10.56], [5.59, 11.66, 6.98], [2.29, 10.03, 9.28], [0.09, 10.93, 6.63], [4.82, 12.55, 10.41], [9.04, 11.64, 5.34], [4.93, 9.4, 11.96], [6.99, 12.31, 13.45], [7.24, 8.76, 7.19], [10.42, 9.64, 2.4], [3.03, 11.59, 3.94], [1.18, 7.2, 14.06], [9.95, 10.06, 13.84], [3.51, 7.07, 2.26], [1.63, 11.24, 12.48], [8.42, 12.4, 1.55]], "Si": [[0.29, 8.67, 0.48], [8.99, 11.68, 12.53], [8.65, 10.86, 3.22], [1.97, 11.92, 14.7], [13.77, 11.67, 0.69], [10.2, 11.2, 0.76], [3.41, 10.86, 11.08], [6.27, 11.23, 11.6], [7.09, 10.46, 5.76]], "Te": [[12.12, 7.73, 11.07], [2.64, 5.03, 8.84], [7.99, 4.57, 10.92], [10.98, 0.61, 5.95], [5.3, 0.95, 12.45], [2.73, 14.04, 7.31], [7.52, 2.94, 13.86], [1.64, 7.74, 5.04], [13.02, 8.26, 6.53], [14.8, 13.34, 9.95], [13.7, 5.2, 1.63], [5.1, 6.11, 9.4], [4.08, 8.33, 6.21], [6.5, 4.8, 7.41], [1.64, 4.38, 4.94], [1.97, 3.7, 12.17], [5.53, 3.29, 2.69], [9.95, 0.95, 1.5], [2.14, 1.63, 5.07], [15.01, 2.79, 8.3], [14.09, 7.81, 2.55], [10.24, 5.97, 14.26], [10.57, 13.58, 11.97], [12.56, 4.13, 7.6], [8.71, 13.9, 7.98], [5.31, 14.57, 3.83], [6.59, 7.38, 14.58], [9.35, 7.45, 5.81], [9.68, 4.99, 1.77], [7.05, 0.84, 0.54], [8.59, 14.92, 10.64], [11.9, 6.23, 5.0], [3.9, 2.11, 0.73], [5.67, 6.33, 5.14], [8.39, 7.27, 10.49], [10.27, 2.0, 13.86], [13.0, 5.9, 14.13], [8.57, 1.5, 4.52], [4.78, 5.44, 13.74], [14.56, 6.38, 10.58], [0.24, 6.97, 7.39], [2.87, 14.77, 11.84], [1.54, 1.36, 13.57], [10.68, 2.46, 8.7], [8.79, 4.28, 4.97], [7.05, 0.73, 6.87], [1.08, 0.05, 3.02], [3.24, 2.27, 8.64], [13.0, 10.39, 10.33], [10.43, 7.35, 8.57], [12.72, 1.25, 2.2], [12.68, 2.43, 4.77], [11.36, 11.09, 8.24], [1.65, 3.71, 1.13], [13.2, 2.05, 14.36], [7.58, 6.81, 1.95], [14.46, 11.22, 3.1], [13.23, 1.82, 11.58], [13.79, 14.59, 7.72], [10.67, 3.75, 11.25], [12.43, 12.79, 4.27], [5.67, 1.88, 9.81]]}}, "density": {"method": "The volume that VASP's r²SCAN+rVV10 gave after the learned potential's quench.", "known_error": "It was about 4% under the measured density in 32 chalcogenide glasses and films.", "g_per_cm3": 5.06}, "thermal_conductivity": {"method": "Calculated by the harmonic theory of Allen and Feldman, in r²SCAN+rVV10 without spin, by our plane-wave PAW DFT code. That relaxed the cell's atoms again at its volume, to 0.003 eV/Å, and found its force constants by perturbation theory, at 300 eV and Γ. They were interpolated to 4×4×4 wavevectors. The long-ranged forces of the Born charges are left out in this cell, where the filled and empty levels at that k-point, which may be a defect's, lie within 0.5 eV, and the levels there are smeared by 0.05 eV. A mode's diffusivity sums its couplings to the others by the heat flux, and we gave that sum's delta function a Gaussian's standard deviation of 0.29 meV, which is four spacings of the lower half of the modes. The modes have Bose–Einstein statistics, and the structure is frozen at every temperature. Anharmonicity, the long free paths of sound waves, any electrons' heat and a film's interfaces are left out.", "known_error": "It usually reads low, and it failed its check on changes. For about 35 chalcogenide glasses and films at room temperature, it gave a median of about 0.75 of the measured value, and 0.6 to 1.15 for eight in ten. Most bulk selenides read about 0.7, as did Ge₂Sb₂Te₅, the best-measured film, while one laboratory's films and two Te-rich glasses mostly read high. It followed the changes among bulk Ge–Ga–Se glasses, but among like tellurides it did worse than assuming none. Other temperatures are unchecked, and many such glasses soften or crystallise below 600 K.", "at_300_k_w_per_m_k": 0.126, "along_x_y_and_z_at_300_k_w_per_m_k": [0.151, 0.0963, 0.132], "by_temperature_w_per_m_k": {"100 K": 0.118, "150 K": 0.123, "200 K": 0.125, "250 K": 0.126, "300 K": 0.126, "400 K": 0.127, "500 K": 0.127, "600 K": 0.127}}, "run_times": ["r²SCAN+rVV10 relaxation, perturbation theory and Allen–Feldman sums in our DFT code (100 atoms): 2,968 s on 16 vCPUs (AMD EPYC)."]}